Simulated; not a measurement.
{"series": "XPS lines: N in place of the Si on the dangling bonds in a stack of HfO₂ on Si(001)", "what_changes": "the site. The atom with the hole differs too, as each member says", "about": "These values are gathered from the members' own records, and the series may have further members that aren't given here. A pair of members is compared in the methods that have both. The methods disagree on it if two put it in opposite orders, each by more than any stated margin, and it's otherwise too close to tell if one is within that margin. Signs are counted likewise. A percentage is null where the mean size is within the margin. Agreement between methods doesn't show that they're right.", "quantities": [{"quantity": "the added atom's N 1s binding energy from the valence edge of Si, in eV, with the defect in charge 0", "methods_and_checks": ["XPS binding energies by ΔSCF in VASP 6.6.1, with plane waves to 420 eV and PAW potentials, in the screened hybrid HSE06, the meta-GGA r²SCAN and the GGA PBEsol, each self-consistent. A binding energy is the total energy with one core electron taken from one atom, less the ground state's, with the atoms held. The valence electrons relax about the hole. The hole is spherical and has no spin, and the other core electrons are frozen, so there are no multiplets, spin–orbit splittings, satellites or widths. The structures were relaxed beforehand in our DFT code's HSE06. The runs have the one k-point (¼, ¼, ¼). The electron leaves the cell, and the hole's periodic images are removed by this study's own solution of Komsa and Pasquarello's model, with the layers' calculated optical permittivities. That leaves a lone hole at its nearest interface, with the thick layer on each side going on for ever, and with any layer of under 8.5 Å between them as it is. No layer has free carriers. The defect has the lowest form that a search found near its site, from starts that were built by rule or proposed by learned potentials. It's named as it was built, and its bonds show what it became. Only a few of the added and near atoms have a hole. Most near ones were picked for a bond to an added atom or for the largest change of their potential in our DFT code, so they aren't typical. Each charge has the spin that a search for lower electronic states found in our DFT code, and keeps it with the hole. Of the charges that stayed at the defect, those given are up to three that HSE06 has lowest as the Fermi level crosses the gap of Si, with the one at its top, and the neutral one of a bare O vacancy. None under −4 was tried, and those over +4 only for some impurities and added protons. The defect's own images are removed by that model too, with static permittivities, and its cell is lined up with the clean stack at the far atoms. Each binding energy is calculated as a difference from the same line in a gas, and put on an absolute scale by the measured N 1s at 405.56 eV in NH₃ (as given in Huang, J. Chem. Theory Comput., 20, 7990, 2024). A shift uses no measured value. The valence edge of Si is its bulk's, at the layer's middle in the clean stack, in each functional's own bands, and a crystal's includes spin–orbit coupling. Its distance from this cell's last filled level is our DFT code's, with r²SCAN's for PBEsol. A measurement from the Fermi level is higher by that level's height over the edge. Against measurements, this study's HSE06 values (r²SCAN's at metals) were off on average by 0.32 eV (28.4%) in 55 shifts of atoms at interfaces or defects (with the right sign in 50 of the 51 of 0.3 eV or more), 0.33 eV (12.1%) in 16 shifts between layers (with the right sign in 16 of the 16 of 0.3 eV or more) and 0.42 eV (42% of a typical shift of 1 eV) in 38 lines counted from another element's or from a metal's Fermi level. Our marks are 25% with nine right signs in ten for each of the first two groups, and 0.5 eV for the third. By those, the first misses. Without GeO₂'s values, whose miss led us to change Ge's PAW file, the first group was 0.29 eV (26.6%) off, and the first misses. 49 more measured values have no calculated one. A measured peak's assignment to a bonding is itself often inferred, and some were measured on another shell, as Ga's and Ge's 3d. As a test of the frozen core, HSE06's shifts between gas molecules were set against all-electron ΔSCF in PySCF: N 1s was, on average over 5 shifts, 0.07 eV (2%) off. Each value is one atom's, in one small model, and atoms of one bonding differ by a few tenths of an eV in a glass. The core is frozen but for the hole."], "members": [{"member": "a dangling bond on Si, backed by three Si, with N in place of the Si (built at H111 and Si100), 1.0 Å into the Si from interface 1: N238, added, with bonds to three Si", "HSE06": 397.15, "r²SCAN": 397.3, "PBEsol": 397.56}, {"member": "a dangling bond on Si, backed by three Si, with N in place of the Si (built at H124 and Si6), 1.2 Å into the Si from interface 2: N238, added, with bonds to three Si", "HSE06": 396.84, "r²SCAN": 397.03, "PBEsol": 397.34}], "agreement": {"margin": 0.1, "all methods": {"on_each_member's_sign": {"agree": 2, "disagree": 0}, "on_each_pair's_order": {"agree": 1, "disagree": 0}}, "r²SCAN against HSE06": {"on_each_member's_sign": {"agree": 2, "disagree": 0}, "on_each_pair's_order": {"agree": 1, "disagree": 0}, "mean_difference": 0.17, "mean_absolute_difference_as_percent_of_the_mean_size": 0.0, "mean_absolute_difference_in_changes_between_members_as_percent_of_their_mean_size": 12.9}, "PBEsol against HSE06": {"on_each_member's_sign": {"agree": 2, "disagree": 0}, "on_each_pair's_order": {"agree": 1, "disagree": 0}, "mean_difference": 0.455, "mean_absolute_difference_as_percent_of_the_mean_size": 0.1, "mean_absolute_difference_in_changes_between_members_as_percent_of_their_mean_size": 29.0}}}, {"quantity": "the change that the defect makes in an atom's O 1s binding energy, in eV, with the defect in charge 0", "methods_and_checks": ["XPS binding energies by ΔSCF in VASP 6.6.1, with plane waves to 420 eV and PAW potentials, in the screened hybrid HSE06, the meta-GGA r²SCAN and the GGA PBEsol, each self-consistent. A binding energy is the total energy with one core electron taken from one atom, less the ground state's, with the atoms held. The valence electrons relax about the hole. The hole is spherical and has no spin, and the other core electrons are frozen, so there are no multiplets, spin–orbit splittings, satellites or widths. The structures were relaxed beforehand in our DFT code's HSE06. The runs have the one k-point (¼, ¼, ¼). The electron leaves the cell, and the hole's periodic images are removed by this study's own solution of Komsa and Pasquarello's model, with the layers' calculated optical permittivities. That leaves a lone hole at its nearest interface, with the thick layer on each side going on for ever, and with any layer of under 8.5 Å between them as it is. No layer has free carriers. The defect has the lowest form that a search found near its site, from starts that were built by rule or proposed by learned potentials. It's named as it was built, and its bonds show what it became. Only a few of the added and near atoms have a hole. Most near ones were picked for a bond to an added atom or for the largest change of their potential in our DFT code, so they aren't typical. Each charge has the spin that a search for lower electronic states found in our DFT code, and keeps it with the hole. Of the charges that stayed at the defect, those given are up to three that HSE06 has lowest as the Fermi level crosses the gap of Si, with the one at its top, and the neutral one of a bare O vacancy. None under −4 was tried, and those over +4 only for some impurities and added protons. The defect's own images are removed by that model too, with static permittivities, and its cell is lined up with the clean stack at the far atoms. Each binding energy is calculated as a difference from the same line in a gas, and put on an absolute scale by the measured O 1s at 539.9 eV in H₂O (as given in Huang, J. Chem. Theory Comput., 20, 7990, 2024). A shift uses no measured value. The valence edge of Si is its bulk's, at the layer's middle in the clean stack, in each functional's own bands, and a crystal's includes spin–orbit coupling. Its distance from this cell's last filled level is our DFT code's, with r²SCAN's for PBEsol. A measurement from the Fermi level is higher by that level's height over the edge. Against measurements, this study's HSE06 values (r²SCAN's at metals) were off on average by 0.32 eV (28.4%) in 55 shifts of atoms at interfaces or defects (with the right sign in 50 of the 51 of 0.3 eV or more), 0.33 eV (12.1%) in 16 shifts between layers (with the right sign in 16 of the 16 of 0.3 eV or more) and 0.42 eV (42% of a typical shift of 1 eV) in 38 lines counted from another element's or from a metal's Fermi level. Our marks are 25% with nine right signs in ten for each of the first two groups, and 0.5 eV for the third. By those, the first misses. Without GeO₂'s values, whose miss led us to change Ge's PAW file, the first group was 0.29 eV (26.6%) off, and the first misses. 49 more measured values have no calculated one. A measured peak's assignment to a bonding is itself often inferred, and some were measured on another shell, as Ga's and Ge's 3d. Of the shifts in the first two groups, O's 12 were 0.50 eV (32.1%) off. As a test of the frozen core, HSE06's shifts between gas molecules were set against all-electron ΔSCF in PySCF: O 1s was, on average over 15 shifts, 0.02 eV (1%) off. Each value is one atom's, in one small model, and atoms of one bonding differ by a few tenths of an eV in a glass. The core is frozen but for the hole."], "members": [{"member": "a dangling bond on Si, backed by three Si, with N in place of the Si (built at H111 and Si100), 1.0 Å into the Si from interface 1: O105, 4.3 Å from the defect's centre, with bonds to two Si and one Hf", "HSE06": 0.02, "r²SCAN": 0.01, "PBEsol": 0.01}, {"member": "a dangling bond on Si, backed by three Si, with N in place of the Si (built at H124 and Si6), 1.2 Å into the Si from interface 2: O123, 4.0 Å from the defect's centre, with bonds to one Hf and one Si", "HSE06": -0.49, "r²SCAN": -0.46, "PBEsol": -0.42}], "agreement": {"margin": 0.1, "all methods": {"on_each_member's_sign": {"agree": 1, "disagree": 0, "too_close_to_tell": 1}, "on_each_pair's_order": {"agree": 1, "disagree": 0}}, "r²SCAN against HSE06": {"on_each_member's_sign": {"agree": 1, "disagree": 0, "too_close_to_tell": 1}, "on_each_pair's_order": {"agree": 1, "disagree": 0}, "mean_difference": 0.01, "mean_absolute_difference_as_percent_of_the_mean_size": 7.8, "mean_absolute_difference_in_changes_between_members_as_percent_of_their_mean_size": 7.8}, "PBEsol against HSE06": {"on_each_member's_sign": {"agree": 1, "disagree": 0, "too_close_to_tell": 1}, "on_each_pair's_order": {"agree": 1, "disagree": 0}, "mean_difference": 0.03, "mean_absolute_difference_as_percent_of_the_mean_size": 15.7, "mean_absolute_difference_in_changes_between_members_as_percent_of_their_mean_size": 15.7}}}, {"quantity": "the change that the defect makes in an atom's Si 2p binding energy, in eV, with the defect in charge 0", "methods_and_checks": ["XPS binding energies by ΔSCF in VASP 6.6.1, with plane waves to 420 eV and PAW potentials, in the screened hybrid HSE06, the meta-GGA r²SCAN and the GGA PBEsol, each self-consistent. A binding energy is the total energy with one core electron taken from one atom, less the ground state's, with the atoms held. The valence electrons relax about the hole. The hole is spherical and has no spin, and the other core electrons are frozen, so there are no multiplets, spin–orbit splittings, satellites or widths. The structures were relaxed beforehand in our DFT code's HSE06. The runs have the one k-point (¼, ¼, ¼). The electron leaves the cell, and the hole's periodic images are removed by this study's own solution of Komsa and Pasquarello's model, with the layers' calculated optical permittivities. That leaves a lone hole at its nearest interface, with the thick layer on each side going on for ever, and with any layer of under 8.5 Å between them as it is. No layer has free carriers. The defect has the lowest form that a search found near its site, from starts that were built by rule or proposed by learned potentials. It's named as it was built, and its bonds show what it became. Only a few of the added and near atoms have a hole. Most near ones were picked for a bond to an added atom or for the largest change of their potential in our DFT code, so they aren't typical. Each charge has the spin that a search for lower electronic states found in our DFT code, and keeps it with the hole. Of the charges that stayed at the defect, those given are up to three that HSE06 has lowest as the Fermi level crosses the gap of Si, with the one at its top, and the neutral one of a bare O vacancy. None under −4 was tried, and those over +4 only for some impurities and added protons. The defect's own images are removed by that model too, with static permittivities, and its cell is lined up with the clean stack at the far atoms. Each binding energy is calculated as a difference from the same line in a gas, and put on an absolute scale by the measured Si 2p at 107.3 eV in SiH₄ (as given in Ozaki, arXiv:1607.05544, 2016). A shift uses no measured value. The valence edge of Si is its bulk's, at the layer's middle in the clean stack, in each functional's own bands, and a crystal's includes spin–orbit coupling. Its distance from this cell's last filled level is our DFT code's, with r²SCAN's for PBEsol. A measurement from the Fermi level is higher by that level's height over the edge. Against measurements, this study's HSE06 values (r²SCAN's at metals) were off on average by 0.32 eV (28.4%) in 55 shifts of atoms at interfaces or defects (with the right sign in 50 of the 51 of 0.3 eV or more), 0.33 eV (12.1%) in 16 shifts between layers (with the right sign in 16 of the 16 of 0.3 eV or more) and 0.42 eV (42% of a typical shift of 1 eV) in 38 lines counted from another element's or from a metal's Fermi level. Our marks are 25% with nine right signs in ten for each of the first two groups, and 0.5 eV for the third. By those, the first misses. Without GeO₂'s values, whose miss led us to change Ge's PAW file, the first group was 0.29 eV (26.6%) off, and the first misses. 49 more measured values have no calculated one. A measured peak's assignment to a bonding is itself often inferred, and some were measured on another shell, as Ga's and Ge's 3d. Of the shifts in the first two groups, Si's 36 were 0.20 eV (10.8%) off. As a test of the frozen core, HSE06's shifts between gas molecules were set against all-electron ΔSCF in PySCF: Si 2p was, on average over 5 shifts, 0.26 eV (12%) too large. Each value is one atom's, in one small model, and atoms of one bonding differ by a few tenths of an eV in a glass. The core is frozen but for the hole."], "members": [{"member": "a dangling bond on Si, backed by three Si, with N in place of the Si (built at H111 and Si100), 1.0 Å into the Si from interface 1: Si91, bonded to the added N, with bonds to three Si and one N", "HSE06": 0.98, "r²SCAN": 0.93, "PBEsol": 0.82}, {"member": "a dangling bond on Si, backed by three Si, with N in place of the Si (built at H124 and Si6), 1.2 Å into the Si from interface 2: Si7, bonded to the added N, with bonds to two Si, one N and one O", "HSE06": 0.63, "r²SCAN": 0.64, "PBEsol": 0.57}], "agreement": {"margin": 0.1, "all methods": {"on_each_member's_sign": {"agree": 2, "disagree": 0}, "on_each_pair's_order": {"agree": 1, "disagree": 0}}, "r²SCAN against HSE06": {"on_each_member's_sign": {"agree": 2, "disagree": 0}, "on_each_pair's_order": {"agree": 1, "disagree": 0}, "mean_difference": -0.02, "mean_absolute_difference_as_percent_of_the_mean_size": 3.7, "mean_absolute_difference_in_changes_between_members_as_percent_of_their_mean_size": 17.1}, "PBEsol against HSE06": {"on_each_member's_sign": {"agree": 2, "disagree": 0}, "on_each_pair's_order": {"agree": 1, "disagree": 0}, "mean_difference": -0.11, "mean_absolute_difference_as_percent_of_the_mean_size": 13.7, "mean_absolute_difference_in_changes_between_members_as_percent_of_their_mean_size": 28.6}}}]}